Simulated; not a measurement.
{"formula": "Hf3Cr2Mn7", "space_group": "R-3m", "property": "altermagnetism and spin splitting", "method": {"name": "r²SCAN", "program": "dft", "known_error": "Its classing of a given order agreed with a second analysis for all 137 antiferromagnets in our tests, so it is as sure as the calculated order and structure."}, "notes": ["The values leave out spin–orbit coupling.", "The remaining notes are on the crystal's structure and ground state.", "r²SCAN puts the magnetic metals Cr, Fe and Co too low in energy beside many of their compounds, so one that has been made can seem unstable, most of all where that element is among its competing phases.", "r²SCAN can give a metal moments that are too large, or that the real one lacks, and can choose the wrong order.", "r²SCAN's large moments on Mn made several metals' volumes over 5% too large in our tests."], "caution": "The crystal's structure or ground state is in some doubt; see the notes after the results.", "values": {"is_altermagnet": false, "largest_spin_moment_within_a_sphere_μB": 3.1}, "structure": {"cell": {"a": 5.152, "c": 24.205}, "sites": [["Hf", "3a", 0, 0, 0], ["Hf", "6c", 0, 0, 0.1399], ["Cr", "6c", 0, 0, 0.3375], ["Mn", "3b", 0, 0, 0.5], ["Mn", "18h", 0.1616, 0.8384, 0.2499]], "relaxed_in": "r²SCAN", "starting_structure": "a calculated one from the Alexandria database"}, "ground_state": {"method": "r²SCAN", "program": "dft", "energy_above_hull_meV_per_atom": 118, "magnetic_order": "antiferromagnetic"}, "notes_on_the_results": {"notes": ["In the calculated order, spins are opposed in all of the Cr–Mn2 pairs at 2.46 Å and in 2/3 of the Mn2–Mn2 pairs at 2.50 Å. An element's sites are numbered as they come in the structure. The real crystal's pattern can be another.", "It isn't an altermagnet, since a translation takes one spin's atoms to the other's, which makes the two spins' bands the same at every k-point. None of the orders that were searched is one.", "The remaining notes are on the crystal's structure and ground state.", "In its magnetic order, a distortion strains the crystal by up to 1.7% and shifts atoms by up to 0.09 Å, which is averaged out in the structure that is given."]}}